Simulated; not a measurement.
{"formula": "Cs2Rb4ZnFeO5", "space_group": "Cm", "property": "magnetic ordering temperature, exchange couplings and magnons", "method": {"name": "r²SCAN+U (U = 2.5 eV on Fe) fit to collinear orders' energies, with a classical Monte Carlo", "program": "The DFT code and UppASD 6.0.2", "known_error": "On oxides and fluorides with a U it was mostly too low, and came within a quarter of the measured ordering temperature for 7 of 9 in our first test but only 1 of 11 in a second, where it gave 0.1 to 2 times the measured one, and it was far too high for a ferromagnetic iodide."}, "notes": ["The couplings are from the energies of collinear orders, with the relaxed crystal held. 10 runs were made, in cells of up to 26 atoms. The k-meshes have 16 to 18 points.", "The Curie–Weiss temperature is much rougher than an ordering temperature, and can have the wrong sign where couplings compete.", "A coupling's neighbours are the number of such pairs that an atom of its first site has, on average.", "With the same couplings, quantum spins S would have mean-field and Curie–Weiss temperatures (S + 1)/S times as large as these classical ones.", "With a U the couplings and magnons may still be too strong. Classical spins order too low, which can hide that in the temperature.", "The remaining notes are on the crystal's structure and ground state.", "In our tests on oxides, the gap in r²SCAN with a U missed measured ones by 0.5 eV on average, and was about as often too wide as too narrow.", "r²SCAN+U can choose the wrong magnetic order, or give one to a crystal that really has none."], "caution": "Some of these results are doubtful; see the notes after them.", "values": {"neel_temperature_K": 1.4, "mean_field_temperature_K": 3.5, "curie_weiss_temperature_K": -3.5, "model_keeps_the_order": true, "magnon_bandwidth_meV": 0.45, "fastest_magnon_speed_km_per_s": 0.38, "mean_spins_with_what_they_induce_μB": {"Fe": 4.0}, "chief_couplings": [{"pair": "Fe–Fe", "distance_Å": 7.03, "neighbours": 2, "spins": "opposed", "J_meV": -0.17}, {"pair": "Fe–Fe", "distance_Å": 7.14, "neighbours": 2, "spins": "opposed", "J_meV": -0.27}]}, "structure": {"cell": {"a": 7.142, "b": 11.977, "c": 7.031, "beta": 91.63}, "sites": [["Cs", "2a", 0, 0, 0], ["Cs", "2a", 0.3244, 0, 0.6055], ["Rb", "4b", 0.1532, 0.2643, 0.3022], ["Rb", "4b", 0.1616, 0.281, 0.8051], ["Zn", "2a", 0.4598, 0, 0.1139], ["Fe", "2a", 0.8576, 0, 0.493], ["O", "2a", 0.6631, 0, 0.3016], ["O", "4b", 0.3644, 0.1382, 0.0343], ["O", "4b", 0.4568, 0.3639, 0.5777]], "relaxed_in": "r²SCAN+U (U = 2.5 eV on Fe)", "starting_structure": "a calculated one from the Open Quantum Materials Database"}, "ground_state": {"method": "r²SCAN+U", "program": "dft", "energy_above_hull_meV_per_atom": 0, "magnetic_order": "antiferromagnetic"}, "notes_on_the_results": {"notes": ["They are fitted to E = −Σ J e·e over pairs of unit vectors, so a positive J favours parallel spins. There are 3 couplings, out to 7.1 Å, which take in those of longer bonds. Of the couplings, 1 is too small to tell from none, and taken as none. The fit misses the energies by 0.01 meV per spin, where those energies span 0.90 meV per spin.", "All of one atom's couplings add up to: Fe +0.89 meV. In such a sum each counts as positive where it favours this order. In the model, parallel spins lie 0.89 meV per spin above this order, with the structure held.", "In the model this order is stable against every small turn, so no spiral, canting or other order lies lower.", "In one direction its order has next to no stiffness, since its layers or chains are hardly coupled or since couplings cancel, and a lone layer or chain of such spins never quite orders. So the Monte Carlo's figure is only an estimate: the temperature at which the order spreads across the finite sample that was simulated, or across one of its layers. Whether and where the real crystal orders would depend on its anisotropy and on quantum fluctuations, which are left out.", "The magnons are from linear spin-wave theory without anisotropy. The long waves' speed in the slowest direction couldn't be settled."]}, "run_times": {"this_property": ["r²SCAN+U single point, 10 runs (26 atoms, spin-polarised): from 16 s to 44 s (both of those: 18 k-points) on 16 vCPUs (Intel Xeon), summing to 3.9 min.", "UppASD, classical Heisenberg Monte Carlo temperature scan with the model's ground state and spin waves (2 spins and 4 couplings per cell, supercells of some thousands of spins): 47 s on 16 vCPUs (AMD EPYC).", "Together these used 75 vCPU-minutes."]}}